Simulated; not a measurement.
{"title": "On GaN(0001), with three F for every four top Ga atoms, one Ga atom takes 1 Br in exchange for the surface's halide", "sort": "ligand exchange", "process": "A model of a step in thermal atomic layer etching. Materials and reagents are varied systematically, so this pair needn't be a known or workable etch.", "surface": "GaN(0001), with three F for every four top Ga atoms. The reacting atom is one of the top Ga atoms, chosen for its bonds to F. It starts with 3 N and 3 F as neighbours, of which no F is terminal.", "notation": "Each energy is that of its equation's right side less the left, so it's negative where energy is released. What isn't in square brackets is a gas.", "series": [{"series": "On fluorides and fluorinated surfaces, a metal atom takes 1 Br in exchange for the surface's halide", "what_changes": "the surface", "here": "GaN(0001), with three F for every four top Ga atoms"}, {"series": "On GaN(0001), with three F for every four top Ga atoms, one Ga atom takes 1 of an anionic ligand in exchange for the surface's halide", "what_changes": "the ligand", "here": "Br"}, {"series": "On GaN(0001), with three F for every four top Ga atoms, one Ga atom takes one Br after another", "what_changes": "their number", "here": 1}], "method": {"slab": "The slab was cut from the bulk crystal, with 4 bilayers, and H on three in four of the back's N atoms, which fills its bands. The lowest 2 bilayers and those H are held. A search with a learned potential then led to a lower form of its top, which DFT confirmed and relaxed. For this record DFT relaxed all but the 76 held atoms of the slab's 152 (Ga₆₄N₆₄H₁₂F₁₂), in a periodic cell of 12.71 by 12.71 Å at 120° (1.40 nm²) that is 30 Å high.", "dft": "Plane-wave PAW DFT in our DFT code, with a cutoff of 570 eV (around which the plane waves fade out), the Γ point alone, Gaussian smearing of 0.02 eV and a dipole correction. Each gas is one molecule in a box, at the same cutoff. Structures were converged on r²SCAN+rVV10's own forces, to 0.03 eV/Å unless a doubt says otherwise, by our optimiser, in which a learned potential only chooses the next point. Each energy is then a single point with a search for lower electronic states, magnetic ones included. The values in HSE06-D3(BJ), rev-vdW-DF2, RPBE and ωB97M-V are such single points on r²SCAN+rVV10's structures, and not those methods' own minima or saddles. RPBE has no dispersion term, so can put a state that dispersion binds, as it does a large adsorbed molecule, far too high.", "search": "Each changed surface was searched with the potential PET-MAD-S 1.6, learned from r²SCAN without spin, with D3(BJ) added, in 144 relaxations from random starts, short hot dynamics, ligands placed anew and hops of anions. Only forms in which every ligand is whole and bonded to the reacting atom, and no other metal atom has moved by over 1.6 Å, were counted. Molecules' shapes and spins were searched with the learned potential OrbMol-v2. DFT relaxed the lowest one or few of each, and its own lowest is given. A lower form may exist."}, "known_errors": ["This sort missed our check against the temperatures at which chlorosilanes and TiCl₄ begin to etch fluoride powders, which tests only an order. Over 17 cases, the energy of an atom's whole removal from one flat face in r²SCAN+rVV10 put 28 of 38 like pairs (74%) in the measured order, where the mark was 75% and chance gives 50%. Those cases rest on seven slabs, and no other ligand or sort of surface was tested.", "A search with twice the effort and another seed led DFT to a form of one of the changed surfaces over 0.1 eV lower in 11 of 46 repeated cases (by up to 1.33 eV). Those repeats were made without any deeper search. On halides, slabs with 1.5 to 2.1 times the atoms changed 12 cases' energies by 0.076 eV on average (2.1% of their mean size), and by at most 0.22. VASP, on the same structures and where it found the same total moments, changed 26 cases' energies by 0.035 eV on average (1.3% of their mean size), and by at most 0.18. A finer k-mesh changed 24 cases' energies by 0.007 eV on average (0.2% of their mean size), and by at most 0.08.", "With two or more ligands on the atom, one search alone can miss a far lower form. ", "Molecules and crystals passed our check of the changes between like cases, against measured or tabulated enthalpies, which include the vibrations that these energies lack. r²SCAN+rVV10's mean errors, with their shares of the enthalpies' mean size, were 0.17 eV (5%) for 19 sublimations of halides, 0.10 eV (9%) for 13 gaseous dimers and adducts, 0.31 eV (33%) for 9 gas reactions that each exchange two to four F for Cl (half of it from InF₃ alone) and 0.33 eV (35%) for 4 reactions that form gaseous acetylacetonates. In the first two groups its values mostly lie above the enthalpies. On r²SCAN+rVV10's structures the four shares were 4, 8, 50 and 52% in HSE06-D3(BJ); 11, 10, 39 and 46% in rev-vdW-DF2; 43, 42, 41 and 53% in RPBE; 4, 5, 35 and 24% in ωB97M-V.", "Energies are electronic ones, extrapolated to no smearing, with no zero-point, thermal or entropy terms and no spin–orbit coupling. They hold for this slab and coverage, and the slab's size wasn't varied for this case.", "These are differences between minima. No barrier was calculated, nor any decomposition of the ligands, and each gas is the one written molecule, though some would condense or form larger ones."], "doubts": ["The slab is undoped, so the field of the crystal's spontaneous polarisation isn't screened by carriers."], "values": [{"quantity": "energy to take up the last ligand from its acid", "definition": "[the starting surface] + HBr → [the surface with 1 Br on its Ga atom and 1 F fewer] + HF", "eV": {"r²SCAN+rVV10": -0.69, "HSE06-D3(BJ)": -0.94, "rev-vdW-DF2": -0.7, "RPBE": -0.5, "ωB97M-V": -0.7}, "agreement": "The 4 methods with dispersion agree on the sign, and span 0.25 eV, or 36% of r²SCAN+rVV10's value. RPBE, without dispersion, has the same sign as r²SCAN+rVV10."}, {"quantity": "energy to take up the last ligand from another reagent", "definition": "[the starting surface] + SiBr₄ → [the surface with 1 Br on its Ga atom and 1 F fewer] + SiFBr₃", "eV": {"r²SCAN+rVV10": -1.24, "HSE06-D3(BJ)": -1.35, "rev-vdW-DF2": -1.18, "RPBE": -0.95, "ωB97M-V": -1.23}, "agreement": "The 4 methods with dispersion agree on the sign, and span 0.17 eV, or 14% of r²SCAN+rVV10's value. RPBE, without dispersion, has the same sign as r²SCAN+rVV10."}], "notes": ["With 1 Br, 1 of the surface's own F has gone to a new site, and that state's energy includes this, on which the methods can differ much.", "With 1 Br, a ligand is mainly bonded to a neighbouring Ga atom."], "states": {"about": "All of these are r²SCAN+rVV10's, unless a key names another method. An atom's number is its place in the cell, and a bonded neighbour is any atom within about 1.3 times the sum of the covalent radii. A slab's gap and edges are those of the whole thin slab at its k-points, surface states and underside included, so they aren't the material's own. The dipole is the whole cell's, and is positive where its positive end is on top. Numbers differ from state to state. Positions are those of the reacting atom, its ligands and their bonded neighbours, or of the atoms around a vacancy, with the vacuum along +z.", "each": [{"state": "the starting surface", "formula": "Ga₆₄N₆₄H₁₂F₁₂", "bonded_neighbours_Å": {"Ga127": "N107 1.98, N111 1.98, N100 1.99, F144 2.08, F147 2.12, F151 2.23"}, "bonds_that_tie_it_to_the_surface_Å": {"Ga127": [1.98, 1.98, 1.99, 2.08, 2.12, 2.23]}, "bader_charges_e": {"Ga127": 1.9}, "gap_eV": {"r²SCAN+rVV10": 2.46, "HSE06-D3(BJ)": 3.31}, "band_edges_from_the_vacuum_eV": {"r²SCAN+rVV10": {"highest_filled": -8.17, "lowest_empty": -5.71}, "HSE06-D3(BJ)": {"highest_filled": -8.77, "lowest_empty": -5.46}}, "dipole_e_Å": -3.0, "positions_Å": "N100 4.76 9.99 14.63; N107 3.06 7.34 14.71; N111 1.66 10.11 14.63; Ga127 3.17 9.15 15.49; F144 3.44 10.85 16.66; F147 4.53 8.06 16.69; F151 1.40 8.51 16.68"}, {"state": "the surface with 1 Br on its Ga atom and 1 F fewer", "formula": "Ga₆₄N₆₄H₁₂BrF₁₁", "other_starts_relaxed_by_dft_lie_higher_by_eV": [0.0, 0.0, 0.0], "bonded_neighbours_Å": {"Ga127": "N107 1.93, N111 1.97, N100 1.97, F146 1.99, F147 2.30, Br152 2.99"}, "bonds_that_tie_it_to_the_surface_Å": {"Ga127": [1.93, 1.97, 1.97, 1.99, 2.3]}, "ligands'_bonds_to_metal_atoms_Å": ["Br: Br152–Ga120 2.59, Br152–Ga121 2.57, Br152–Ga127 2.99"], "rise_from_its_starting_place_Å": -0.06, "bader_charges_e": {"Ga127": 1.82, "Br152": -0.47}, "gap_eV": {"r²SCAN+rVV10": 2.49, "HSE06-D3(BJ)": 3.33}, "band_edges_from_the_vacuum_eV": {"r²SCAN+rVV10": {"highest_filled": -8.14, "lowest_empty": -5.65}, "HSE06-D3(BJ)": {"highest_filled": -8.75, "lowest_empty": -5.41}}, "dipole_e_Å": -2.96, "positions_Å": "N100 4.69 10.09 14.68; N107 3.17 7.32 14.58; N111 1.59 10.02 14.79; Ga120 4.71 11.87 15.37; Ga121 1.66 11.85 15.36; Ga127 3.18 9.06 15.42; F146 4.50 8.20 16.65; F147 1.62 7.91 16.66; Br152 3.17 11.32 17.37"}, {"state": "HBr", "formula": "HBr", "bonded_neighbours_Å": {"H1": "Br2 1.42"}, "bader_charges_e": {"H1": 0.13, "Br2": -0.13}}, {"state": "HF", "formula": "HF", "bonded_neighbours_Å": {"H1": "F2 0.92"}, "bader_charges_e": {"H1": 0.72, "F2": -0.72}}, {"state": "SiBr₄", "formula": "SiBr₄", "bonded_neighbours_Å": {"Si1": "Br4 2.19, Br3 2.19, Br5 2.19, Br2 2.19"}, "bader_charges_e": {"Si1": 2.72, "Br5": -0.68}}, {"state": "SiFBr₃", "formula": "SiBr₃F", "bonded_neighbours_Å": {"Si1": "F2 1.58, Br3 2.18, Br4 2.18, Br5 2.18"}, "bader_charges_e": {"Si1": 2.94, "F2": -0.86, "Br5": -0.69}}]}, "run_times": ["r²SCAN+rVV10 relaxation in our DFT code, with the learned potential PET-MAD choosing the steps, 5 runs (152 atoms): 72 to 238 s each on 16 vCPUs (AMD EPYC, Intel Xeon).", "r²SCAN+rVV10 single point in our DFT code, with a search for lower electronic states, 5 runs (152 atoms): 93 to 206 s each on 16 vCPUs (AMD EPYC, Intel Xeon).", "search for low forms with the learned potential PET-MAD and D3(BJ), 2 runs (152 atoms): 1,260 to 3,338 s each on 16 vCPUs (Intel Xeon).", "rev-vdW-DF2 single point in our DFT code, with a search for lower electronic states, 2 runs (152 atoms): 170 to 218 s each on 16 vCPUs (Intel Xeon).", "RPBE single point in our DFT code, with a search for lower electronic states, 2 runs (152 atoms): 66 to 164 s each on 16 vCPUs (Intel Xeon).", "HSE06-D3(BJ) single point in our DFT code, with a search for lower electronic states (152 atoms): 371 s on 16 vCPUs (AMD EPYC).", "ωB97M-V single point in our DFT code, with a search for lower electronic states (152 atoms): 1,435 s on 16 vCPUs (Intel Xeon).", "HSE06-D3(BJ) single point in our DFT code, with a search for lower electronic states (152 atoms): 19 s on one H100.", "ωB97M-V single point in our DFT code, with a search for lower electronic states (152 atoms): 39 s on one H100.", "search for a molecule's low forms with the learned potential OrbMol-v2, 4 runs (2 to 5 atoms): 9 to 16 s each on 8 vCPUs (AMD EPYC, Intel Xeon).", "r²SCAN+rVV10 relaxation of a molecule in our DFT code, with the learned potential OrbMol-v2 choosing the steps, 4 runs (2 to 5 atoms): 12 to 17 s each on 16 vCPUs (AMD EPYC).", "r²SCAN+rVV10 single point of a molecule in our DFT code, with a search for lower electronic states, 4 runs (2 to 5 atoms): 32 to 37 s each on 8 vCPUs (AMD EPYC).", "rev-vdW-DF2 single point of a molecule in our DFT code, with a search for lower electronic states, 4 runs (2 to 5 atoms): 18 to 25 s each on 8 vCPUs (AMD EPYC).", "RPBE single point of a molecule in our DFT code, with a search for lower electronic states, 4 runs (2 to 5 atoms): 9 to 13 s each on 8 vCPUs (AMD EPYC).", "HSE06-D3(BJ) single point of a molecule in our DFT code, with a search for lower electronic states, 2 runs (2 atoms): 19 to 21 s each on 8 vCPUs (AMD EPYC).", "ωB97M-V single point of a molecule in our DFT code, with a search for lower electronic states, 2 runs (2 atoms): 59 to 66 s each on 8 vCPUs (AMD EPYC).", "HSE06-D3(BJ) single point of a molecule in our DFT code, with a search for lower electronic states, 2 runs (5 atoms): 11 s each on one H200.", "ωB97M-V single point of a molecule in our DFT code, with a search for lower electronic states (5 atoms): 17 s on one H100.", "ωB97M-V single point of a molecule in our DFT code, with a search for lower electronic states (5 atoms): 17 s on one H200."]}